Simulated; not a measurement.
{"material": "amorphous Sn₃₇In₂₇Si₂₂Ga₁₄ oxide", "nominal_atomic_percent": {"Ga": 5.01, "In": 9.66, "O": 64.22, "Si": 7.87, "Sn": 13.24}, "how_its_cells_were_made": "The learned potential PET-MAD-S 1.6 cooled 6 melts of about 98 atoms (starting temperature 3700 to 4200 K) at 81 to 92 K/ps, with its pressure corrected to DFT's, to 45% of their starting temperature, and then to 300 K in a few ps. VASP, in r²SCAN+rVV10 without spin, then relaxed each glass's atoms and volume at 0 K. Springs kept the hot anions from pairing. So fast a quench leaves more disorder than a real glass has, and the composition may really crystallise or unmix.", "cell": "Number 3 of 6. One cell's values scatter about the glass's.", "atoms_in_the_cell": {"Ga": 5, "In": 11, "O": 64, "Si": 7, "Sn": 13}, "structure": {"method": "A learned potential's quench, last relaxed in r²SCAN+rVV10 by our DFT code.", "cubic_cell_side_angstrom": 10.855, "positions_angstrom": {"Ga": [[8.06, 6.59, 1.5], [0.69, 2.26, 7.63], [10.51, 5.49, 4.48], [7.86, 9.13, 0.37], [7.93, 7.15, 5.06]], "In": [[8.64, 1.45, 5.96], [5.4, 6.63, 3.78], [10.81, 6.2, 7.3], [0.51, 7.72, 10.05], [1.11, 5.05, 2.1], [3.98, 2.98, 9.13], [8.14, 0.59, 2.44], [4.93, 7.62, 6.74], [5.27, 0.5, 0.89], [0.84, 2.67, 4.39], [5.59, 5.97, 9.48]], "O": [[3.8, 6.54, 5.33], [0.3, 8.34, 6.63], [5.06, 1.08, 4.89], [2.84, 10.53, 4.9], [0.18, 6.66, 3.16], [8.6, 2.98, 10.18], [7.87, 0.2, 4.46], [0.66, 6.11, 0.39], [9.5, 8.55, 4.39], [8.47, 8.35, 6.62], [10.14, 10.61, 2.48], [10.47, 4.04, 3.41], [9.18, 10.82, 0.22], [1.59, 1.19, 3.14], [1.58, 9.21, 3.22], [3.8, 1.49, 10.65], [10.29, 3.99, 8.41], [9.61, 6.52, 8.96], [10.03, 10.53, 6.3], [4.58, 9.82, 9.81], [4.01, 2.7, 2.32], [7.44, 7.38, 10.65], [5.05, 6.43, 0.61], [6.8, 10.06, 1.48], [3.44, 10.85, 2.08], [1.88, 3.15, 8.8], [1.04, 5.25, 5.8], [5.14, 4.09, 10.44], [0.47, 9.22, 0.75], [6.35, 1.66, 2.34], [10.06, 9.08, 9.05], [4.57, 8.12, 2.59], [1.96, 9.13, 9.03], [0.85, 1.01, 0.46], [2.26, 4.14, 3.66], [10.45, 0.95, 8.69], [7.56, 4.67, 8.18], [6.2, 8.41, 5.05], [8.38, 4.89, 1.08], [4.73, 3.77, 5.31], [8.99, 2.33, 1.88], [9.09, 8.14, 1.48], [4.79, 4.65, 7.84], [1.44, 6.11, 8.76], [4.74, 9.85, 6.86], [7.55, 9.73, 9.32], [3.07, 8.13, 0.24], [7.2, 3.0, 5.27], [2.37, 2.75, 6.02], [9.3, 6.0, 5.71], [6.48, 6.04, 5.65], [7.13, 0.14, 7.01], [3.08, 6.04, 2.0], [10.74, 3.69, 0.57], [6.54, 1.11, 9.88], [4.6, 1.53, 7.76], [6.49, 7.24, 8.1], [5.6, 4.68, 2.88], [8.3, 2.25, 7.89], [7.48, 6.77, 3.25], [1.8, 0.65, 7.38], [2.4, 3.82, 0.6], [10.51, 2.39, 6.06], [4.0, 7.45, 8.68]], "Si": [[3.44, 8.67, 9.59], [3.9, 7.33, 1.38], [9.15, 3.51, 0.86], [8.71, 3.64, 8.66], [9.82, 8.98, 5.91], [10.7, 10.72, 0.92], [2.41, 10.57, 3.35]], "Sn": [[0.93, 4.55, 9.93], [2.95, 4.72, 5.42], [5.71, 10.78, 8.46], [2.49, 1.77, 1.29], [8.53, 0.85, 9.39], [6.22, 10.35, 5.34], [0.52, 10.09, 7.92], [5.61, 2.79, 3.76], [6.32, 4.29, 6.56], [4.3, 4.48, 1.35], [10.66, 8.56, 2.7], [8.27, 7.91, 8.64], [3.44, 1.0, 6.21]]}}, "density": {"method": "The volume that VASP's r²SCAN+rVV10 gave after the learned potential's quench.", "known_error": "It was 4% from the measured density (root mean square) in 45 oxide glasses and dense films.", "g_per_cm3": 5.68}, "thermal_conductivity": {"method": "Calculated by the harmonic theory of Allen and Feldman, in r²SCAN+rVV10 without spin, by our plane-wave PAW DFT code. That relaxed the cell's atoms again at its volume, to 0.003 eV/Å, and found its force constants by perturbation theory, at 500 eV and Γ. They were interpolated to 4×4×4 wavevectors, with the long-ranged forces of the Born charges. A mode's diffusivity sums its couplings to the others by the heat flux, and we gave that sum's delta function a Gaussian's standard deviation of 1.1 meV, which is four spacings of the lower half of the modes. The modes have Bose–Einstein statistics, and the structure is frozen at every temperature. Anharmonicity, the long free paths of sound waves, any electrons' heat and a film's interfaces are left out.", "known_error": "It usually reads low, and it failed its check on films. For about 55 bulk oxide glasses at room temperature, it gave a median 0.8 of the measured value, and 0.65 to 1.1 for eight in ten. About a quarter of those were measured as diffusivities, which we multiplied by our own heat capacities. For 19 oxide and nitride films the median was 0.8 too, but that range was 0.5 to 1.6, and it predicted the changes between one laboratory's films no better than assuming none. In–Zn and In–Ga–Zn oxides read 0.45 to 0.75, and no oxide of Hf or Zr could be checked. Other temperatures are nearly unchecked, and the cold values can be much lower still, as Si₃N₄'s was at 100 K.", "at_300_k_w_per_m_k": 0.711, "along_x_y_and_z_at_300_k_w_per_m_k": [0.683, 0.715, 0.734], "by_temperature_w_per_m_k": {"100 K": 0.401, "150 K": 0.527, "200 K": 0.612, "250 K": 0.67, "300 K": 0.711, "400 K": 0.761, "500 K": 0.789, "600 K": 0.806}}, "dielectric_response": {"method": "Perturbation theory in r²SCAN+rVV10 by our DFT code, on a shifted 2×2×2 mesh, with the ions' part from the harmonic modes at Γ. One soft mode can dominate that part in a cell.", "known_error": "These weren't themselves checked against measurements. In 356 oxide cells both constants were a median 2% above those of a method in VASP, whose static constant erred by about 25% against measured oxides. That one was 1.6 to 1.8 times too high for five of nine films with much La or Zr, and only 0.4 to 0.6 of the four highest measured constants, those of Nb₂O₅, SrTa₂O₆, LaLuO₃ and a bismuth borate.", "electronic_dielectric_constant": 3.73, "static_dielectric_constant": 11.4, "mean_born_charges_e": {"Ga": 3.03, "In": 3.29, "O": -1.97, "Si": 3.32, "Sn": 3.95}}, "run_times": ["r²SCAN+rVV10 relaxation, perturbation theory with a field and Allen–Feldman sums in our DFT code (100 atoms): 545 s on 16 vCPUs (AMD EPYC)."]}